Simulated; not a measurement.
{"formula": "Ca4Ni3C4N", "space_group": "C2/m", "property": "relaxed structure and formation energy", "method": {"name": "r²SCAN", "program": "dft", "known_error": "On magnetic metals in our tests, it missed measured formation enthalpies by 0.08 eV per atom and volumes by 2% on average. Its competing phases and elements may have used any of our builds. Put on one zero, their energies agreed within 0.13 meV per atom in nine of ten, but about one magnetic run in fifty ended in another state."}, "notes": ["A learned potential took the relaxation's first steps, and DFT finished it. No distortion of lower symmetry was looked for, except any that an order of spins or orbitals brings, so the crystal may be unstable against one.", "The hull is built from a list of measured and predicted phases of these elements, in the same method. Most of those were relaxed by a learned potential and then loosely by DFT, which in a few left the potential's cell as it was.", "In our tests the cohesive energies of 22 transition metals missed by 0.4 eV per atom on average, and a compound carries its elements' errors in proportion.", "The states at the Fermi level are averaged over about 0.1 eV.", "A label such as Ca1 counts that element's sites, in the structure's order.", "Our list of phases has no other structure of this formula, so none was compared."], "caution": "Some of these results are doubtful; see the notes after them.", "values": {"formation_energy_eV_per_atom": -0.354, "energy_above_hull_meV_per_atom": 53, "cohesive_energy_eV_per_atom": 5.15, "band_gap_eV": 0.0, "states_at_fermi_level_per_eV_per_atom": 0.3, "unenhanced_sommerfeld_coefficient_mJ_per_K2_per_mol_of_atoms": 0.72, "density_g_per_cm3": 3.6, "volume_Å3_per_atom": 15.32, "magnetic_order": "antiferromagnetic", "kind_of_order_is_decided_in_this_method": false, "net_moment_μB_per_formula_unit": 0.0, "dimensions_of_bonding": 3, "is_polar": false, "nearest_neighbours_Å": {"C–C": 1.3, "Ni–C": 1.78, "Ni–N": 1.81, "Ca–N": 2.49, "Ca–C": 2.55}, "neighbours": {"Ca1": "5 C (1 at 2.55, 2 at 2.67 and 2 at 2.78 Å) [4 more C at 3.41 to 3.49 Å]", "Ca2": "1 N at 2.49 Å and 4 C (2 at 2.55 and 2 at 2.75 Å)", "Ni1": "2 N at 1.86 Å (180° apart) and 4 Ni at 2.59 Å", "Ni2": "1 C at 1.78 Å, 1 N at 1.81 Å (C–Ni–N 174°) and 2 Ni at 2.59 Å", "C1": "1 C at 1.30 Å and 5 Ca (1 at 2.55, 2 at 2.67 and 2 at 2.75 Å)", "C2": "1 C at 1.30 Å, 1 Ni at 1.78 Å (C–C–Ni 167°) and 4 Ca (2 at 2.55 and 2 at 2.78 Å)", "N": "4 Ni (2 at 1.81 and 2 at 1.86 Å) and 2 Ca at 2.49 Å"}, "shortest_distances_of_other_pairs_Å": {"Ca–Ni": 2.94, "Ca–Ca": 3.45}, "lowest_mixture_of_other_formulas": [{"formula": "CaNiC2", "space_group": "Cc", "share_of_atoms": 0.667, "formation_energy_eV_per_atom": -0.273, "structure_is_from": "our own calculations"}, {"formula": "Ca2N", "space_group": "R-3m", "share_of_atoms": 0.194, "formation_energy_eV_per_atom": -0.897, "structure_is_from": "the Materials Project"}, {"formula": "Ca2Ni7", "space_group": "R-3m", "share_of_atoms": 0.083, "formation_energy_eV_per_atom": -0.105, "structure_is_from": "the Materials Project"}, {"formula": "CaNiN", "space_group": "P4_2/mmc", "share_of_atoms": 0.056, "formation_energy_eV_per_atom": -0.76, "structure_is_from": "the Materials Project"}], "energy_above_that_mixture_meV_per_atom": 53}, "structure": {"cell": {"a": 10.985, "b": 3.724, "c": 9.769, "beta": 113.02}, "sites": [["Ca", "4i", 0.1003, 0, 0.4014], ["Ca", "4i", 0.2603, 0, 0.8383], ["Ni", "2a", 0, 0, 0], ["Ni", "4i", 0.4561, 0, 0.1598], ["C", "4i", 0.3269, 0, 0.386], ["C", "4i", 0.3964, 0, 0.3049], ["N", "2b", 0, 0.5, 0]], "relaxed_in": "r²SCAN", "before_relaxation": {"source": "a calculated one, made by putting other elements into a structure from the Materials Project or the Crystallography Open Database and relaxing it with the learned potential PET-OMat", "space_group": "C2/m", "cell": {"a": 11.103, "b": 3.747, "c": 9.778, "beta": 113.4}, "sites": [["Ca", "4i", 0.1019, 0, 0.4018], ["Ca", "4i", 0.2605, 0, 0.8371], ["Ni", "2a", 0, 0, 0], ["Ni", "4i", 0.4576, 0, 0.1618], ["C", "4i", 0.3254, 0, 0.3855], ["C", "4i", 0.3965, 0, 0.3069], ["N", "2b", 0, 0.5, 0]]}}, "notes_on_the_results": {"notes": ["Through its 5 C, Ca1 shares edges with 6 Ca, and corners with 6 Ca (Ca–C–Ca 90 to 177°). Through its 4 C and 1 N, Ca2 shares edges with 4 Ca, and corners with 7 Ca (Ca–C/N–Ca 90 to 180°). That count leaves out Ni.", "The formation energy is relative to fcc Ca, ferromagnetic fcc Ni, graphite and N₂ molecules.", "The magnetic order is undecided, since the lowest states are too close to rank with confidence. DFT often gives a metal weak moments that the real one lacks, so this one's may not be real."]}, "run_times": {"relaxation_and_ground_state": ["The learned potential PET-OMat, first guess at the structure, which DFT may not use (12 atoms): 8 s on 4 vCPUs (Intel Xeon).", "r²SCAN single point, 2 runs (12 atoms): 12 s (180 k-points, light settings) and 15 s (48 k-points, spin-polarised) on 4 vCPUs (AMD EPYC).", "r²SCAN single point, 12 runs (spin-polarised): from 9 s (12 atoms, 200 k-points, light settings) to 90 s (48 atoms, 72 k-points, light settings) on 16 vCPUs (AMD EPYC), summing to 6.2 min.", "r²SCAN relaxation (12 atoms, 240 k-points, spin-polarised, 6 steps): 29 s on 16 vCPUs (AMD EPYC).", "r²SCAN single point with band energies (24 atoms, 375 k-points, bands at 168 k-points, spin-polarised): 2.5 min on 16 vCPUs (AMD EPYC).", "Together these used 2.5 vCPU-hours."]}}